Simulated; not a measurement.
{"formula": "Cu2BeSnSe4", "space_group": "I-4", "property": "Raman spectrum", "method": {"name": "harmonic modes at Γ, from force constants, Born charges and Raman tensors by perturbation theory in r²SCAN, with Placzek's formula for a powder's areas at 532 nm and 300 K, off resonance", "program": "The DFT code, with our own scripts for the modes, their symmetries and their areas", "known_error": "In our tests on 40 insulators, half of 110 measured Raman lines were met within 1.4%, and nine in ten within 7%."}, "notes": ["Strongest means of largest area. Widths aren't calculated, and a narrow line may stand taller.", "Only a few kinds of bond are examined in naming a mode's motion, so it may also stretch others.", "Copper's filled 3d levels lie too high in r²SCAN, which often makes the gap far too narrow, so the electrons' response may be several times too large.", "Stability away from Γ wasn't calculated.", "The values leave out spin–orbit coupling.", "The remaining notes are on the crystal's structure and ground state.", "r²SCAN puts Cu's and Ag's filled d levels too high, so such a compound's gap is typically 0.6 to 1.1 eV too narrow, and can close."], "caution": "Some of these results are doubtful; see the notes after them.", "structure": {"cell": {"a": 5.593, "c": 11.016}, "sites": [["Cu", "2a", 0, 0, 0], ["Cu", "2c", 0, 0.5, 0.25], ["Be", "2b", 0, 0, 0.5], ["Sn", "2d", 0, 0.5, 0.75], ["Se", "8g", 0.224, 0.2507, 0.3871]], "relaxed_in": "r²SCAN", "starting_structure": "a calculated one, made by putting other elements into a structure from the Materials Project or the Crystallography Open Database and relaxing it with the learned potential PET-OMat"}, "values": {"lines_allowed_by_symmetry": 15, "strongest_line_cm-1": null, "strongest_line_percent_of_area": null, "strongest_line_efficiency_1e-9_per_cm_per_sr": null, "total_efficiency_1e-9_per_cm_per_sr": null, "lines": [{"frequency_cm-1": 66, "symmetry": "E", "area_percent_of_strongest": null, "kinetic_energy_and_motion": "Cu 52%, Se 37%"}, {"frequency_cm-1": 86, "symmetry": "B", "area_percent_of_strongest": null, "kinetic_energy_and_motion": "Cu 38%, Sn 32%, Se 28%"}, {"frequency_cm-1": 95, "symmetry": "B", "area_percent_of_strongest": null, "kinetic_energy_and_motion": "Cu 70%, Se 26%"}, {"frequency_cm-1": 98, "symmetry": "E", "area_percent_of_strongest": null, "kinetic_energy_and_motion": "Se 41%, Cu 30%, Sn 27%"}, {"frequency_cm-1": 156, "symmetry": "E", "area_percent_of_strongest": null, "kinetic_energy_and_motion": "Cu 61%, Se 35%; stretches Cu–Se"}, {"frequency_cm-1": 176, "symmetry": "A", "area_percent_of_strongest": null, "kinetic_energy_and_motion": "Se 100%"}, {"frequency_cm-1": 179, "symmetry": "A", "area_percent_of_strongest": null, "kinetic_energy_and_motion": "Se 100%"}, {"frequency_cm-1": 180, "symmetry": "B", "area_percent_of_strongest": null, "kinetic_energy_and_motion": "Se 49%, Cu 41%; stretches Cu–Se"}, {"frequency_cm-1": 184, "symmetry": "B", "area_percent_of_strongest": null, "kinetic_energy_and_motion": "Se 71%, Cu 28%; stretches Cu–Se"}, {"frequency_cm-1": 188, "symmetry": "E", "area_percent_of_strongest": null, "kinetic_energy_and_motion": "Se 65%, Cu 35%; stretches Cu–Se"}, {"frequency_cm-1": 195, "symmetry": "A", "area_percent_of_strongest": null, "kinetic_energy_and_motion": "Se 100%"}, {"frequency_cm-1": 224, "symmetry": "E", "area_percent_of_strongest": null, "kinetic_energy_and_motion": "Se 61%, Sn 39%"}, {"frequency_cm-1": 236, "symmetry": "B", "area_percent_of_strongest": null, "kinetic_energy_and_motion": "Se 66%, Sn 34%"}, {"frequency_cm-1": 436, "symmetry": "B", "area_percent_of_strongest": null, "kinetic_energy_and_motion": "Be 94%; stretches Be–Se"}, {"frequency_cm-1": 456, "symmetry": "E", "area_percent_of_strongest": null, "kinetic_energy_and_motion": "Be 94%; stretches Be–Se"}], "optical_modes_by_where_symmetry_allows_them": {"Raman": "3A", "Raman and infrared": "6B + 6E"}, "mean_electronic_permittivity": 11.04}, "ground_state": {"method": "r²SCAN", "program": "dft", "energy_above_hull_meV_per_atom": 18, "magnetic_order": "none"}, "notes_on_the_results": {"notes": ["In r²SCAN the least direct gap is only 0.48 eV, under our limit of 0.7 eV, below which a response of third order depends strongly on the gap, and may not be converged. So the lines' areas are unsettled, and nothing that rests on them counts as a value.", "By the unsettled areas, the line of largest area, at 179 cm⁻¹ and of symmetry A, has an efficiency of 73740 × 10⁻⁹ per cm and steradian, and 41% of the area of all the transverse lines. Together, they have 180574 × 10⁻⁹ per cm and steradian.", "The line at 195 cm⁻¹ is 65% as strong as the strongest, so the calculation's error could make them change places.", "In the vibration at 179 cm⁻¹, with the largest move of an atom taken as 0.1 Å, the first-order changes of length include +0.04 Å for Be–Se (2.25 Å long), −0.08 to −0.02 Å for Cu–Se (2.41 to 2.42 Å long) and +0.07 Å for Sn–Se (2.57 Å long).", "For the three strongest lines by the unsettled areas, the sites with at least 15% of the kinetic energy are: Se (100%) in the A line at 179 cm⁻¹; Se (100%) in the A line at 195 cm⁻¹; Cu1 (42%), Se (35%) and Cu2 (19%) in the E line at 156 cm⁻¹. An element's sites are numbered in the structure's order.", "With a least direct gap of only 0.48 eV in r²SCAN, the Raman strengths are rough, and in our test a gap of 1.2 eV gave ZnO the wrong strongest line. They grow fast as a gap narrows, so any error in the gap shows in them, and a laser of 2.33 eV that is near the real gap, or above it, gives other strengths, by resonance.", "Polar modes are given at their transverse frequencies, with only the Raman area that is scattered within about 15 cm⁻¹ of those. Their longitudinal and oblique waves scatter at other frequencies, up to 467 cm⁻¹, and are left out of the lines, the total and the shares."]}, "run_times": {"this_property": ["r²SCAN DFPT Γ-point phonons, permittivity and Born charges with their ground state (8 atoms, 245 k-points, further k-points of its own for the field's response): 78 s on 16 vCPUs (AMD EPYC).", "r²SCAN DFPT Raman tensors and χ⁽²⁾ with their ground state (8 atoms, 4×4×4 k-mesh, 8×8×8 k-mesh for the density and further k-points of its own for the field's response): 13 min on 16 vCPUs (AMD EPYC).", "Together these used 3.9 vCPU-hours."]}}